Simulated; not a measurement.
{"formula": "CaGeO3", "space_group": "P-1", "property": "point defect", "of": {"defect": "Ge vacancy", "site": ["Ge", "2i", 0.2251, 0.1063, 0.3184]}, "method": {"name": "r²SCAN supercell at one k-point, searched from several starting structures in PBEsol, corrected for its size, and set against HSE06's band edges", "program": "VASP 6.6.1, with our DFT code for the band edges and the permittivity, and pydefect 0.10.1 for the correction"}, "notes": ["Only the nearest neighbours are listed, so longer bonds may be left out. An element's sites are numbered in the order in which the structure lists them.", "The remaining notes are on the crystal's structure and ground state.", "A real form can lie above another if it is made at high pressure or temperature. DFT can also misrank two forms, as r²SCAN puts rutile above anatase, and hcp Co above bcc.", "The gap in r²SCAN is typically 20 to 30% too narrow, by our tests."], "caution": "Some of these results are doubtful; see the notes after them.", "structure": {"cell": {"a": 7.301, "b": 7.543, "c": 8.135, "alpha": 103.48, "beta": 94.69, "gamma": 90.11}, "sites": [["Ca", "2i", 0.0305, 0.2536, 0.0124], ["Ca", "2i", 0.2586, 0.9268, 0.7078], ["Ca", "2i", 0.2613, 0.426, 0.7084], ["Ge", "2i", 0.2221, 0.5558, 0.3223], ["Ge", "2i", 0.2251, 0.1063, 0.3184], ["Ge", "2i", 0.4466, 0.7738, 0.0945], ["O", "2i", 0.026, 0.5735, 0.192], ["O", "2i", 0.0278, 0.0239, 0.1883], ["O", "2i", 0.2252, 0.6373, 0.538], ["O", "2i", 0.2304, 0.1267, 0.5321], ["O", "2i", 0.2594, 0.3197, 0.2707], ["O", "2i", 0.2892, 0.7257, 0.9194], ["O", "2i", 0.3165, 0.2292, 0.904], ["O", "2i", 0.4186, 0.6296, 0.2387], ["O", "2i", 0.421, 0.9969, 0.2261]], "relaxed_in": "r²SCAN", "starting_structure": "a measured one from the Crystallography Open Database"}, "values": {"stable_charges": null, "transition_levels": null, "formation_energy_with_fermi_level_at_valence_band_top_eV": null, "formation_energy_with_fermi_level_in_mid_gap_eV": null}, "ground_state": {"method": "r²SCAN", "program": "our DFT code", "energy_above_hull_meV_per_atom": 12, "magnetic_order": "none"}, "notes_on_the_results": {"notes": ["Charges from +4 to −4 were calculated, in a supercell of 60 atoms whose images lie 9.7 Å apart. There, at one mean-value k-point, away from Γ, VASP relaxed 206 defect structures with PBEsol, and then, with r²SCAN, the best at each charge that the defect held. A relaxation stops, often at its first step in the second functional, once it is predicted to gain under 4 meV more in the first or 8 meV in the second, and that gain is counted. One that runs out of steps may have up to 50 meV left. The size correction (after Kumagai and Oba) uses a static permittivity of 7.3 to 8.2 by axis. Each of three sites of Ge had its own search through the charges. The numbers here are for the site Ge2, on which the defect costs least in PBEsol at a charge of −4.", "The band edges are HSE06's, by our DFT code, 5.4 eV apart. Aligned by the mean electrostatic potential, HSE06's valence-band top lies 0.79 eV below r²SCAN's, and its conduction-band bottom 0.36 eV above r²SCAN's, whose gap is 4.28 eV with the supercell's settings. Unless it is said below, a deep level stays put while those edges move, so its depth changes by that edge's shift.", "The defect's levels aren't settled, since at a charge of +4 the whole cell rearranged. Started from the same rearrangement, the perfect supercell gains nothing that matters in PBEsol, so the rearrangement is the defect's own, and reaches too far for this cell.", "The study goes on without counting those runs of the defect, so none of the numbers below is settled. That leaves no calculated state at a charge of +4, though one there may be stable. It may lie far lower, so any formation energy below may be far too high, and any charge beyond those that were calculated is a guess. As the Fermi level rises through the gap, the defect's charge goes from +2 to 0, then −1, then −2, then −4. (+2/0) lies 1.55 eV above the valence-band top and 3.87 eV below the conduction-band bottom. It takes more than one electron at once, but there the charge +1 lies 0.04 eV higher, so near that a negative U isn't shown. (0/−1) lies 2.27 eV above the valence-band top and 3.15 eV below the conduction-band bottom. (−1/−2) lies 3.66 eV above the valence-band top and 1.76 eV below the conduction-band bottom. (−2/−4) lies 4.63 eV above the valence-band top and 0.79 eV below the conduction-band bottom. It takes more than one electron at once (negative U), and there the charge −3 lies 0.27 eV higher.", "At a charge of −4, one Ca atom nearby moves 1.6 Å towards the site, and then has 4 O at 2.10 to 2.40 Å. At a charge of −2, one O atom nearby moves 2.0 Å, and then has 1 O at 1.50 Å, while one other O atom moves 1.1 Å away from the site. At a charge of −1, with one unpaired electron and 95% of the atoms' spin on two O, one O atom nearby moves 1.9 Å, into the empty site, and then has 1 O at 1.35 Å, while one other O atom moves 1.1 Å away from the site. At a charge of 0, one O atom nearby moves 2.4 Å, into the empty site, and then has 2 O at 1.43 to 1.56 Å. At a charge of +2, one O atom nearby moves 1.9 Å, into the empty site, and then has 2 O at 1.44 Å, while 2 other O atoms move 1.0 to 1.4 Å, and 4 atoms have between them formed 3 O–O bonds of 1.43 to 1.47 Å.", "Formation energy, not settled: 4.74 eV with the Fermi level in mid-gap (2.09 eV at the valence-band top and −1.32 eV at the conduction-band bottom), under the conditions of growth that favour the defect most, with a chemical potential, counted from the element at 0 K, of −3.45 eV for Ge, in equilibrium with O₂ gas at 1000 K and 1 bar, solid CaGe₂O₅ from the Materials Project and solid Ca₂GeO₄ from the Materials Project. Under the conditions that favour it least, it costs 3.45 eV more. Where the energy is below zero, the defect would form until it had moved the Fermi level. These energies put the crystal 3 meV per atom above its competing phases of other formulas, which is within the functional's error, so it is taken as level with them, which narrows the chemical potentials' range or fixes them.", "At a charge of 0 the defect can capture an electron from the conduction-band bottom, which frees 3.15 eV. Its luminescence isn't settled, since its levels aren't, so these numbers are only for information. The atoms then rearrange, by 9.1 amu^½ Å in mass-weighted distance, and give 3.40 eV to phonons, which is more than that, so it gives off no light. Of that relaxation, 0.29 eV is the correction for the cell's size, mostly for the ions' polarisation beyond it. The motion and its forces are only those within the cell. An atom moves by 1.5 Å or more, so that distance is too long if a like site lies nearer. By the forces that set off that motion, the phonons' mean energy is 36 meV, and so the Huang–Rhys factor is 94. The two states' parabolas cross 0.00 eV up, which is the classical barrier to capture without light. Any error in HSE06's gap passes into these energies.", "At a charge of +4 and −2 at least one starting structure didn't settle, or rearranged the whole cell, and is left out. At a charge of −2 or above, the vacancy's holes can bond the anions around it in many ways. So further starting structures brought those anions together, or moved one towards the empty site. The most promising new structures, if any, were also relaxed in r²SCAN, and count where it finds them clearly lower. A still lower one isn't ruled out.", "The levels on the other sites are only for information, and are from r²SCAN's energies, counted from HSE06's valence-band top. On Ge3 it costs 0.18 eV more in mid-gap, and has (+2/+1) at 1.33 eV; (+1/0) at 1.39 eV; (0/−1) at 2.81 eV; (−1/−2) at 3.84 eV; (−2/−3) at 4.48 eV; (−3/−4) at 4.70 eV, though that isn't settled. On Ge1 it costs 0.21 eV more in mid-gap, and has (+3/+2) at 0.18 eV; (+2/0) at 1.46 eV; (0/−1) at 2.22 eV; (−1/−2) at 3.73 eV; (−2/−3) at 4.26 eV, though that isn't settled. On Ge3 the levels aren't settled, since at a charge of −2 the whole cell rearranged. Started from the same rearrangement, the perfect supercell gains nothing that matters in PBEsol, so the rearrangement is the defect's own, and reaches too far for this cell. On Ge1 the levels aren't settled, since at a charge of +4, +3 and −4 the whole cell rearranged. Started from the same rearrangement, the perfect supercell gains nothing that matters in PBEsol, so the rearrangement is the defect's own, and reaches too far for this cell. So a lower state on another site may have been missed.", "These further numbers aren't settled. A state at a charge of +4 isn't counted, since the whole cell rearranged. If it is counted, then by r²SCAN's own states, at +4, +3, +2, +1, 0, −1, −2, −3 and −4, the uncounted state at a charge of +4 misses being stable by 2.20 eV. A carrier in a wide orbital is counted from its band edge there, and moves with it from r²SCAN to HSE06. The energy of so spread a hole depends on the cell. At its one k-point, the perfect crystal's highest filled level lies 0.05 eV below the valence-band top.", "The remaining notes are on the crystal's structure and ground state.", "The crystal lies 12 meV per atom above another structure of this formula, one from the Materials Project in space group I4_1/a."], "on_the_method": {"known_error": "This sort of defect wasn't checked systematically, but donors' levels deeper than 0.1 eV were 0.4 eV from measured ones on average, and anion vacancies' 0.6 eV; formation energies were 0.5 eV off for Schottky and Frenkel pairs, nearly all in halides, and a like calculation of neutral oxygen vacancies was 0.8 eV off."}}, "run_times": {"this_property": ["Our DFT code, r²SCAN single point (30 atoms, 24 k-points): 8 s on 16 vCPUs (AMD EPYC).", "Our DFT code, HSE06 single point with band energies (30 atoms, 18 k-points, bands at 6 k-points): 3.8 min on 16 vCPUs (AMD EPYC).", "Our DFT code, r²SCAN single point with band energies (30 atoms, 48 k-points, bands at 4 k-points): 12 s on 16 vCPUs (AMD EPYC).", "Our DFT code, r²SCAN DFPT Γ-point phonons, permittivity and Born charges with their ground state (30 atoms, 24 k-points, further k-points of its own for the field's response): 2.0 min on 16 vCPUs (AMD EPYC).", "pydefect, finite-size charge corrections, 188 runs: 1 to 4 s each on 4 vCPUs, summing to 6.2 min.", "Its runs, timed or not, include those on the perfect crystal, and any on an element, but not those behind its hull of competing phases."]}}